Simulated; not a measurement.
{"formula": "MnV4Se8", "space_group": "F-43m", "property": "band gap and magnetic moments under pressure", "method": {"name": "r²SCAN, from cells of slightly less and more volume with the shape and atoms relaxed, at 0 K", "program": "dft", "known_error": "In our tests of r²SCAN on nine mostly stiff crystals without moments, the gap's dE/d ln V was on average 1.0 eV from the measured one and its dE/dP 7 meV per GPa, though a soft crystal's error per GPa can be many times that, and those tests say nothing of a magnet's slopes."}, "notes": ["The remaining notes are on the crystal's structure and ground state.", "r²SCAN can choose the wrong magnetic order, or give one to a crystal that really has none."], "caution": "Some of these results are doubtful; see the notes after them.", "values": {"gap_slope_with_pressure_meV_per_GPa": 4.3, "gap_slope_with_log_volume_eV": -0.26, "least_direct_gap_slope_with_log_volume_eV": -0.26, "log_moment_slope_with_log_volume": 0.33, "hydrostatic_bulk_modulus_GPa": 61.4}, "structure": {"cell": {"a": 10.332}, "sites": [["Mn", "4a", 0, 0, 0], ["V", "16e", 0.3902, 0.3902, 0.3902], ["Se", "16e", 0.137, 0.137, 0.137], ["Se", "16e", 0.6271, 0.6271, 0.6271]], "relaxed_in": "r²SCAN", "starting_structure": "a calculated one from the Alexandria database"}, "ground_state": {"method": "r²SCAN", "program": "dft", "energy_above_hull_meV_per_atom": 0, "band_gap_eV": 0.38, "magnetic_order": "ferromagnetic"}, "notes_on_the_results": {"notes": ["With 1% less and more volume (steps of 0.01 in ln V), and the shape and atoms relaxed, in the same magnetic order, the pressure changes by +0.63 and −0.60 GPa, which is a bulk modulus of 61.4 GPa.", "The r²SCAN gap changes by +3 meV when squeezed and by −3 meV when stretched, so dE/d ln V is −0.26 eV and dE/dP is 4.3 meV per GPa.", "The gap stays direct, so the least direct gap has nearly the same slope.", "The integral of the spin density's size, which is 1.07 μB per atom, changes by −0.33% when squeezed and by +0.33% when stretched, so d ln m/d ln V is 0.33. The net moment doesn't change.", "A slope of under 1 eV in the volume is within the method's error, so even its sign is unsure.", "The remaining notes are on the crystal's structure and ground state.", "Without a U, the gap in r²SCAN of a compound with moments on an open d shell can be several times too narrow."]}, "run_times": {"this_property": ["r²SCAN relaxation in a fixed cell, 3 runs (13 atoms, 5×5×5 k-mesh, spin-polarised): from 11 s (1 step) to 24 s (4 steps) on 16 vCPUs (AMD EPYC), summing to 48 s.", "r²SCAN single point with band energies, 3 runs (13 atoms, 5×5×5 k-mesh, bands at 8 k-points, spin-polarised): 33 to 36 s each on 4 vCPUs (AMD EPYC), summing to 1.8 min.", "Together these used 20 vCPU-minutes."]}}